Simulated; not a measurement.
{"formula": "Ti3Rh2Sn3", "space_group": "P-62m", "property": "Mössbauer parameters", "of": {"nucleus": "119Sn"}, "method": {"name": "r²SCAN", "program": "dft", "known_error": "In our tests its isomer shifts missed 27 measured ones by 0.12 mm/s on average, and its splittings were typically a quarter off, and too large for tin(II)."}, "notes": ["The parameters are for atoms at rest. Velocities are for the γ ray of 23.87 keV. The splitting has the sign of eQVzz, for the excited level's tabulated quadrupole moment Q of −132 mb (Stone, IAEA, INDC(NDS)-0833, 2021).", "The hyperfine field rests on the calculated magnetic order, leaves out its orbital and dipolar parts, and isn't given as a value. At Sb in Pd₂MnSb it was 15% too large (Phys. Rev. C 13, OSTI 7362589).", "The isomer shift is against CaSnO₃ or SnO₂, from the density at the nucleus by a straight line that is fitted to the measured shifts of 27 sites. How well it ranks similar crystals hasn't been tested.", "Spin–orbit coupling is left out, which can move the gradients at and beside Sn. In our tests it moved some heavy elements' by next to nothing, and Bi's in Bi₂Se₃ by over half.", "The gradients are those of the magnetic state, whose order, uneven filling of the orbitals or slight distortion can give a site a gradient or an asymmetry that the structure's symmetry forbids."], "caution": "The crystal's structure or ground state is in some doubt; see the notes after the results.", "values": {"sites": {"Sn": {"isomer_shift_mm_per_s": 1.77, "quadrupole_splitting_mm_per_s": 1.14, "Vzz_1e21_V_per_m2": -13.5, "asymmetry": 0.31, "Vzz_axis": "at right angles to c", "contact_hyperfine_field_T": null}}}, "structure": {"cell": {"a": 7.399, "c": 3.007}, "sites": [["Ti", "3f", 0.3852, 0, 0], ["Rh", "2d", "1/3", "2/3", 0.5], ["Sn", "3g", 0.7404, 0, 0.5]], "relaxed_in": "r²SCAN", "starting_structure": "a calculated one from the Alexandria database"}, "ground_state": {"method": "r²SCAN", "program": "dft", "energy_above_hull_meV_per_atom": 81, "magnetic_order": "ferrimagnetic", "kind_of_order_is_decided_in_this_method": false}, "notes_on_the_results": {"notes": ["At Sn the calculation gives a contact hyperfine field of −7.6 to −0.9 T, counted as positive along the crystal's net spin moment.", "By Löwdin's projections, Sn's valence shell holds 1.39 s and 2.97 p electrons, of which the p orbital along the axis of Vzz holds 1.11 electrons, and the two across it 0.93 each on average. These counts move charge from anions to cations, so they compare only between sites with like neighbours, and to about 0.03 electron. In our tests an imbalance of under 0.2 electron followed the gradient poorly. In a few test crystals an s electron was worth about +3.6 mm/s of shift, and a p electron −0.4.", "The remaining notes are on the crystal's structure and ground state.", "The magnetic order is undecided, since most of the net moment is that of Ti spins, alone or in chains or layers, on which the other spins' couplings largely cancel, and no order was obtained that differs only in that these alternate. DFT often gives a metal weak moments that the real one lacks, so this one's may not be real."]}, "run_times": {"this_property": ["r²SCAN single point with electric field gradients, 2 runs (8 atoms, spin-polarised): 74 s (1,701 k-points) and 2.3 min (3,267 k-points) on 16 vCPUs (AMD EPYC).", "r²SCAN single point (8 atoms, 784 k-points, spin-polarised): 54 s on 16 vCPUs (AMD EPYC).", "Together these used 70 vCPU-minutes."]}}